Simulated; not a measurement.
{"title": "On α-AlF₃(01-12) with one added AlF₃ unit, NbCl₅ hands one Cl to one Al atom, and leaves with one of the surface's halogen atoms", "sort": "barrier of a ligand exchange", "process": "A model of a step in thermal atomic layer etching. Materials and reagents are varied systematically, so this pair needn't be a known or workable etch.", "equation": "F* + NbCl₅ → Cl* + NbFCl₄", "notation": "A star marks what is bound to the surface. Each gas is the one written molecule, though some would condense or form dimers, as those of Al and Ga do strongly.", "surface": "α-AlF₃(01-12) with one added AlF₃ unit. The reacting atom is the added Al. It starts with 5 F as neighbours, of which 1 F is terminal. Only paths that hand the ligand to that atom were searched.", "series": [{"series": "On fluorides and fluorinated surfaces, NbCl₅ hands one Cl to a metal atom, and leaves with one of the surface's halogen atoms", "what_changes": "the surface", "here": "α-AlF₃(01-12) with one added AlF₃ unit"}, {"series": "On surfaces of AlF₃, NbCl₅ hands one Cl to a metal atom, and leaves with one of the surface's halogen atoms", "what_changes": "the face or the site", "here": "α-AlF₃(01-12) with one added AlF₃ unit"}, {"series": "On α-AlF₃(01-12) with one added AlF₃ unit, a reagent hands one Cl to one Al atom, and leaves with one of the surface's halogen atoms", "what_changes": "the reagent", "here": "NbCl₅"}], "method": {"slab": "The slab was cut from the crystal, at r²SCAN+rVV10's lattice, as a stoichiometric and nonpolar one whose ending the learned potential PET-MAD chose. Both its sides were relaxed in r²SCAN+rVV10 before its lowest atoms were held. One formula unit was then put on top, in the lowest place that the potential found, as a model of a rough surface. For this record DFT relaxed all but the 56 held atoms of the slab's 196 (Al₄₉F₁₄₇), in a periodic cell of 13.87 by 13.87 Å at 88° (1.92 nm²) that is 30 Å high.", "dft": "Plane-wave PAW DFT, with a cutoff of 570 eV (around which the plane waves fade out), the Γ point alone, Gaussian smearing of 0.02 eV and a dipole correction. Each gas is one molecule in a box, at the same cutoff. Structures were converged on r²SCAN+rVV10's own forces, to 0.03 eV/Å unless a doubt says otherwise, by our optimiser, in which a learned potential only chooses the next point. Each energy is then a single point with a search for lower electronic states, magnetic ones included. The values in HSE06-D3(BJ), rev-vdW-DF2, RPBE and ωB97M-V are such single points on r²SCAN+rVV10's structures, and not those methods' own minima or saddles. RPBE has no dispersion term, so can put a state that dispersion binds, as it does a large adsorbed molecule, far too high.", "search": "Paths were searched with the potential PET-MAD (PET-MAD-S 1.6, learned from r²SCAN without spin), with D3(BJ) added. From 75 choices of reacting atoms it relaxed 224 poses with the bonds half made, tried to climb from 36 of them to saddles, and drove the bonds from 20 other starts, and found 23 paths, repeats included. The choices were of these sorts: Nb goes to a terminal F of the same Al atom; Nb goes to a bridging F of the same Al atom; Nb goes to a bridging F that isn't bonded to that Al atom. 4 of the lowest paths were then tried in DFT. The record gives one that runs downhill from the gas if there is one, and otherwise the lowest, preferring those without side reactions. Each saddle has a negative curvature in DFT, and was followed down on both sides. A lower path, or another reaction altogether, may exist. Any barrier between the gas and the path's start wasn't searched for in DFT. Where a path's products lie above its saddle, it was ranked mostly by their energy in the potential. The potential also searched for deeper bound states, from about 30 starts in which the ligand had already passed.", "zero_point_terms": "They are harmonic, from the vibrations of 12 atoms at and around the reacting bonds, with all the others held.", "warnings": "The optimiser's points go through the program's interface for dynamics, which can warn of a trajectory's energy whenever the search jumps to an unrelated structure. A real change of electronic state at a given structure shows against its single point, and is then listed as a doubt."}, "known_errors": ["This sort missed our check against the temperatures at which chlorosilanes begin to exchange Cl for F on fluoride powders, which tests only an order. Over 14 cases, the path's highest point over the free reagent in r²SCAN+rVV10 put 16 of 22 like pairs (73%) in the measured order, where the mark was 75% and chance gives 50%. No other reagent or sort of surface was tested. Si(CH₃)₄, which doesn't react, lay above SiCl₄ on 5 of the 5 fluorides that have both values, where the mark was 5 of 6. No single step's measured barrier was found.", "A search with twice the effort and another seed led DFT to a highest saddle or a product over 0.1 eV lower in 8 of 28 repeated cases (by up to 1.19 eV), and to another sort of outcome in 3. On bare oxides alone, it found a lower one in 4 of 7. A finer k-mesh changed 14 cases' energies by 0.003 eV on average (0.4% of their mean size), and by at most 0.01.", "Molecules and crystals passed our check of the changes between like cases, against measured or tabulated enthalpies, which include the vibrations that these energies lack. r²SCAN+rVV10's mean errors, with their shares of the enthalpies' mean size, were 0.17 eV (5%) for 19 sublimations of halides, 0.10 eV (9%) for 13 gaseous dimers and adducts, 0.31 eV (33%) for 9 gas reactions that each exchange two to four F for Cl (half of it from InF₃ alone) and 0.33 eV (35%) for 4 reactions that form gaseous acetylacetonates. In the first two groups its values mostly lie above the enthalpies. On r²SCAN+rVV10's structures the four shares were 4, 8, 50 and 52% in HSE06-D3(BJ); 11, 10, 39 and 46% in rev-vdW-DF2; 43, 42, 41 and 53% in RPBE; 4, 5, 35 and 24% in ωB97M-V.", "Energies are electronic ones, extrapolated to no smearing, with no zero-point, thermal or entropy terms and no spin–orbit coupling. They hold for this slab and coverage, and the slab's size wasn't varied for this case."], "doubts": ["Some of these results are doubtful; see the notes after them."], "reacting_bonds": {"site_and_mechanism": "Nb goes to a terminal F of the same Al atom", "bonds_to_form": ["Cl201–Al193", "Nb197–F195"], "bonds_to_break": ["Nb197–Cl201"], "bonds_free_to_break_or_stay": ["F195–Al193"]}, "outcome": "One saddle was found on the path. This path's largest rise is from the adsorbed complex to the products apart. Off this path, a larger rise is the leaving molecule's desorption (with any later settling of the surface), after the exchange, from the most strongly bound state that a separate search found.", "values": [{"quantity": "barrier", "definition": "The energy of the saddle less that of the adsorbed complex. The path itself starts 1.19 eV above the latter, and no barrier between those two was calculated.", "eV": {"r²SCAN+rVV10": 1.6, "HSE06-D3(BJ)": 1.57, "rev-vdW-DF2": 1.41, "RPBE": 0.76, "ωB97M-V": 1.55}, "agreement": "The slab's 4 methods with dispersion span 0.19 eV, or 12% of r²SCAN+rVV10's value.", "zero_point_term_to_add_eV": {"r²SCAN+rVV10": -0.02}}, {"quantity": "saddle's energy from the gas", "definition": "The energy of the saddle less that of the reactants apart. It's negative where the saddle lies below the gas's level.", "eV": {"r²SCAN+rVV10": -0.21, "HSE06-D3(BJ)": -0.17, "rev-vdW-DF2": -0.05, "RPBE": 0.53, "ωB97M-V": -0.26}, "agreement": "The slab's 4 methods with dispersion agree on the sign, and span 0.21 eV, or 100% of r²SCAN+rVV10's value. RPBE, without dispersion, has the opposite sign to r²SCAN+rVV10.", "zero_point_term_to_add_eV": {"r²SCAN+rVV10": 0.0}}, {"quantity": "reverse barrier", "definition": "The energy of the saddle less that of the path's end.", "eV": {"r²SCAN+rVV10": 1.33, "HSE06-D3(BJ)": 1.31, "rev-vdW-DF2": 1.18, "RPBE": 0.73, "ωB97M-V": 1.32}, "agreement": "The slab's 4 methods with dispersion span 0.15 eV, or 11% of r²SCAN+rVV10's value.", "zero_point_term_to_add_eV": {"r²SCAN+rVV10": -0.02}}, {"quantity": "largest rise", "definition": "Each method's own largest rise from one state to a later one, between the reactants and the products, among the path's states that it calculated. In r²SCAN+rVV10 it's from the adsorbed complex to the products apart.", "eV": {"r²SCAN+rVV10": 1.88, "HSE06-D3(BJ)": 1.83, "rev-vdW-DF2": 1.56, "RPBE": 0.76, "ωB97M-V": 1.81}, "agreement": "The slab's 4 methods with dispersion span 0.32 eV, or 17% of r²SCAN+rVV10's value.", "zero_point_term_to_add_eV": {"r²SCAN+rVV10": -0.04}}, {"quantity": "adsorption energy", "definition": "The energy of the adsorbed complex less that of the reactants apart. It's negative where the gas binds. That state is a chemically bound adduct, with Nb197–F180 formed. Only places near the reacting sites were searched.", "eV": {"r²SCAN+rVV10": -1.81, "HSE06-D3(BJ)": -1.74, "rev-vdW-DF2": -1.46, "RPBE": -0.23, "ωB97M-V": -1.81}, "agreement": "The slab's 4 methods with dispersion agree on the sign, and span 0.35 eV, or 19% of r²SCAN+rVV10's value. RPBE, without dispersion, has the same sign as r²SCAN+rVV10.", "zero_point_term_to_add_eV": {"r²SCAN+rVV10": 0.03}}, {"quantity": "reaction energy", "definition": "The energy of the products apart less that of the reactants apart. It's negative where the step releases energy. The surface after was relaxed from this path's end, and may not be in its lowest form.", "eV": {"r²SCAN+rVV10": 0.07, "HSE06-D3(BJ)": 0.08, "rev-vdW-DF2": 0.1, "RPBE": 0.04, "ωB97M-V": 0.0}, "agreement": "The slab's 4 methods with dispersion span 0.10 eV. RPBE, without dispersion, has the same sign as r²SCAN+rVV10.", "zero_point_term_to_add_eV": {"r²SCAN+rVV10": -0.01}}, {"quantity": "reaction energy before anything leaves", "definition": "The energy of the path's end less that of the reactants apart.", "eV": {"r²SCAN+rVV10": -1.55, "HSE06-D3(BJ)": -1.48, "rev-vdW-DF2": -1.24, "RPBE": -0.2, "ωB97M-V": -1.58}, "agreement": "The slab's 4 methods with dispersion agree on the sign, and span 0.34 eV, or 22% of r²SCAN+rVV10's value. RPBE, without dispersion, has the same sign as r²SCAN+rVV10.", "zero_point_term_to_add_eV": {"r²SCAN+rVV10": 0.02}}, {"quantity": "desorption energy of what leaves", "definition": "The energy of the products apart less that of the path's end. It includes the surface's relaxation afterwards, and no barrier to it was searched for.", "eV": {"r²SCAN+rVV10": 1.62, "HSE06-D3(BJ)": 1.56, "rev-vdW-DF2": 1.33, "RPBE": 0.24, "ωB97M-V": 1.58}, "agreement": "The slab's 4 methods with dispersion agree on the sign, and span 0.29 eV, or 18% of r²SCAN+rVV10's value. RPBE, without dispersion, has the same sign as r²SCAN+rVV10.", "zero_point_term_to_add_eV": {"r²SCAN+rVV10": -0.03}}, {"quantity": "energy of the deepest bound state that a separate search found", "definition": "From the reactants apart. The potential proposed it, and DFT relaxed it. The way into it wasn't calculated. In it the exchange is done, and the molecule that is to leave is still adsorbed. It has the bonds Al44–F195 1.82, F182–Nb197 2.16, Al193–Cl201 2.07, F195–Nb197 2.13, Nb197–Cl198 2.30, Nb197–Cl199 2.29, Nb197–Cl200 2.26 and Nb197–Cl202 2.24 Å.", "eV": {"r²SCAN+rVV10": -1.94, "HSE06-D3(BJ)": -1.8, "rev-vdW-DF2": -1.51, "RPBE": -0.24, "ωB97M-V": -1.95}, "agreement": "The slab's 4 methods with dispersion agree on the sign, and span 0.44 eV, or 23% of r²SCAN+rVV10's value. RPBE, without dispersion, has the same sign as r²SCAN+rVV10."}, {"quantity": "rise from that state", "definition": "The energy of the leaving gas and the surface after the step, less that state's. It is the leaving molecule's desorption (with any later settling of the surface), after the exchange, from the most strongly bound state that a separate search found. It matters only if the molecule reaches that state. The other values count from the path's own states.", "eV": {"r²SCAN+rVV10": 2.01, "HSE06-D3(BJ)": 1.88, "rev-vdW-DF2": 1.6, "RPBE": 0.29, "ωB97M-V": 1.95}, "agreement": "The slab's 4 methods with dispersion span 0.41 eV, or 20% of r²SCAN+rVV10's value."}], "rate_constants": {"about": "log₁₀ of rates in s⁻¹ over one saddle at one site, by harmonic transition-state theory. Each takes its method's energies, and r²SCAN+rVV10's quantum vibrations of the atoms that the zero-point terms cover, with those under 50 cm⁻¹ raised to that. The spread is that of the methods with dispersion. It isn't the whole error, since tunnelling, other paths, anharmonic motion and the other atoms' entropy are left out. None is given where a barrier is too low for the theory, or from a molecule that the method binds by under 3kT. They haven't been checked against measurements, and aren't rates of growth or etching.", "tables": [{"of": "From the gas over the saddle. It's for a free site and an ideal gas at 1 Torr, and holds while adsorbed molecules mostly desorb again. None is given where they would mostly fill the site. The products lie above this saddle, so the whole step can be far slower.", "rates": [{"celsius": 350, "log10_per_second": {"r²SCAN+rVV10": null, "HSE06-D3(BJ)": null, "rev-vdW-DF2": 0.0, "RPBE": -4.7, "ωB97M-V": null}}]}, {"of": "From the adsorbed complex over the saddle. The molecule can desorb instead, so this doesn't rank gases by how readily they react. The products lie above this saddle, so the whole step can be far slower.", "rates": [{"celsius": 150, "log10_per_second": {"r²SCAN+rVV10": -6.0, "HSE06-D3(BJ)": -5.7, "rev-vdW-DF2": -3.8, "RPBE": 4.0, "ωB97M-V": -5.4}, "spread_in_decades": 2.2}, {"celsius": 250, "log10_per_second": {"r²SCAN+rVV10": -2.4, "HSE06-D3(BJ)": -2.1, "rev-vdW-DF2": -0.6, "RPBE": 5.7, "ωB97M-V": -1.9}, "spread_in_decades": 1.8}, {"celsius": 350, "log10_per_second": {"r²SCAN+rVV10": 0.1, "HSE06-D3(BJ)": 0.3, "rev-vdW-DF2": 1.6, "RPBE": 6.8, "ωB97M-V": 0.5}, "spread_in_decades": 1.5}]}, {"of": "Backwards from the path's end over the saddle. The molecule can desorb instead, so this doesn't rank gases by how readily they react.", "rates": [{"celsius": 150, "log10_per_second": {"r²SCAN+rVV10": -3.3, "HSE06-D3(BJ)": -3.0, "rev-vdW-DF2": -1.5, "RPBE": 4.0, "ωB97M-V": -3.1}, "spread_in_decades": 1.8}, {"celsius": 250, "log10_per_second": {"r²SCAN+rVV10": -0.3, "HSE06-D3(BJ)": 0.0, "rev-vdW-DF2": 1.2, "RPBE": 5.6, "ωB97M-V": -0.1}, "spread_in_decades": 1.5}, {"celsius": 350, "log10_per_second": {"r²SCAN+rVV10": 1.8, "HSE06-D3(BJ)": 2.0, "rev-vdW-DF2": 3.0, "RPBE": 6.7, "ωB97M-V": 2.0}, "spread_in_decades": 1.2}]}]}, "notes": ["Where two minima follow each other on the path, the saddle between them wasn't located. They can differ in conformation or in bonding.", "The bond Nb197–F195 is already made at the path's start, so the reagent is chemically bound there, and any barrier to that bond's forming is unknown."], "states": {"about": "All of these are r²SCAN+rVV10's, unless a key names another method. An atom's number is its place in the cell, and a bonded neighbour is any atom within about 1.3 times the sum of the covalent radii, which at a saddle can be a mere contact. Energies count from the surface before the step, with any arriving gas far away. An imaginary wavenumber is from DFT's curvature along a direction that the optimiser's model gave, so its size is a lower limit. A slab's gap and edges are those of the whole thin slab at its k-points, surface states and underside included, so they aren't the material's own. Where a molecule has no bound empty level, its LUMO is a state of its box. The dipole is the whole cell's, and is positive where its positive end is on top.", "in_order": [{"state": "the surface before the step", "is": "a minimum", "lengths_Å": {"F195–Al193": 1.63}, "bonded_neighbours_Å": {"Al193": "F195 1.63, F181 1.83, F196 1.84, F194 1.84, F183 1.85", "F195": "Al193 1.63"}, "bader_charges_e": {"Al193": 2.64, "F195": -0.86}, "gap_eV": {"r²SCAN+rVV10": 6.67, "HSE06-D3(BJ)": 8.11}, "band_edges_from_the_vacuum_eV": {"r²SCAN+rVV10": {"highest_filled": -9.94, "lowest_empty": -3.27}, "HSE06-D3(BJ)": {"highest_filled": -11.13, "lowest_empty": -3.02}}, "dipole_e_Å": 0.18}, {"state": "the arriving gas", "is": "a molecule of NbCl₅", "lengths_Å": {"Nb197–Cl201": 2.27}, "bonded_neighbours_Å": {"Nb197": "Cl201 2.27, Cl200 2.27, Cl202 2.27, Cl199 2.32, Cl198 2.32", "Cl201": "Nb197 2.27"}, "bader_charges_e": {"Nb197": 2.41, "Cl201": -0.47}, "homo_lumo_gap_eV": {"r²SCAN+rVV10": 3.18, "HSE06-D3(BJ)": 4.05}}, {"state": "the adsorbed complex", "is": "a minimum off the path, the lowest that was found with the gas whole, which may lie at another site", "energy_eV": -1.81, "lengths_Å": {"Nb197–Cl201": 2.27, "Nb197–F180": 2.13, "Cl200–Al31": 2.34}, "bonded_neighbours_Å": {"Al31": "F141 1.78, F143 1.78, F140 1.80, F144 1.82, F142 1.82, Cl200 2.34", "F180": "Al36 1.75, Nb197 2.13", "Nb197": "F180 2.13, Cl202 2.25, Cl201 2.27, Cl198 2.30, Cl199 2.33, Cl200 2.54", "Cl200": "Al31 2.34, Nb197 2.54", "Cl201": "Nb197 2.27"}, "bader_charges_e": {"Al31": 2.64, "F180": -0.83, "Nb197": 2.51, "Cl200": -0.68, "Cl201": -0.44, "sum over the atoms from the gas": 0.02}, "gap_eV": {"r²SCAN+rVV10": 2.87, "HSE06-D3(BJ)": 3.8}, "dipole_e_Å": 0.76, "other_bonds_since_the_reactants": "Al31–Cl200 and F180–Nb197 formed"}, {"state": "the path's start", "is": "a minimum", "energy_eV": -0.62, "lengths_Å": {"Cl201–Al193": 3.58, "Nb197–F195": 2.36, "Nb197–Cl201": 2.35, "F195–Al193": 1.66}}, {"state": "intermediate 1", "is": "a minimum", "energy_eV": -0.41, "lengths_Å": {"Cl201–Al193": 2.36, "Nb197–F195": 2.12, "Nb197–Cl201": 2.55, "F195–Al193": 1.8}}, {"state": "the saddle", "is": "a saddle", "energy_eV": -0.21, "lengths_Å": {"Cl201–Al193": 2.15, "Nb197–F195": 1.94, "Nb197–Cl201": 2.79, "F195–Al193": 2.37}, "angles_deg": {"Nb197–Cl201–Al193": 94, "F195–Al193–Cl201": 76, "Cl201–Nb197–F195": 70, "Al193–F195–Nb197": 115}, "imaginary_wavenumber_per_cm": 78, "bonded_neighbours_Å": {"Al193": "F196 1.84, F183 1.84, F181 1.86, F194 1.89, F195 2.37, Cl201 2.15", "F195": "Nb197 1.94, Al193 2.37", "Nb197": "F195 1.94, Cl202 2.25, Cl200 2.28, Cl199 2.32, Cl198 2.33, Cl201 2.79", "Cl201": "Al193 2.15, Nb197 2.79"}, "bader_charges_e": {"Al193": 2.62, "F195": -0.7, "Nb197": 2.54, "Cl201": -0.75}, "gap_eV": {"r²SCAN+rVV10": 3.2, "HSE06-D3(BJ)": 4.07}, "dipole_e_Å": 0.51}, {"state": "the path's end", "is": "a minimum", "energy_eV": -1.55, "lengths_Å": {"Cl201–Al193": 2.08, "Nb197–F195": 2.07, "Nb197–Cl201": 5.13, "F195–Al193": 5.21}, "bonded_neighbours_Å": {"Al193": "F181 1.83, F194 1.84, F196 1.85, F183 1.86, Cl201 2.08", "F195": "Al44 1.82, Nb197 2.07", "Nb197": "F195 2.07, Cl198 2.23, Cl202 2.23, Cl199 2.26, Cl200 2.26", "Cl201": "Al193 2.08"}, "bader_charges_e": {"Al193": 2.6, "F195": -0.81, "Nb197": 2.48, "Cl201": -0.81}, "gap_eV": {"r²SCAN+rVV10": 2.78, "HSE06-D3(BJ)": 3.76}, "dipole_e_Å": 1.21, "other_bonds_since_the_reactants": "Al44–F195 formed"}, {"state": "the surface after the step", "is": "a minimum", "lengths_Å": {"Cl201–Al193": 2.06}, "bonded_neighbours_Å": {"Al193": "F181 1.83, F194 1.85, F196 1.85, F183 1.86, Cl201 2.06", "Cl201": "Al193 2.06"}, "bader_charges_e": {"Al193": 2.6, "Cl201": -0.8}, "gap_eV": {"r²SCAN+rVV10": 5.62, "HSE06-D3(BJ)": 6.56}, "band_edges_from_the_vacuum_eV": {"r²SCAN+rVV10": {"highest_filled": -8.82, "lowest_empty": -3.2}, "HSE06-D3(BJ)": {"highest_filled": -9.51, "lowest_empty": -2.95}}, "dipole_e_Å": 0.25}, {"state": "the leaving gas", "is": "a molecule of NbCl₄F", "lengths_Å": {"Nb197–F195": 1.87}, "bonded_neighbours_Å": {"F195": "Nb197 1.87", "Nb197": "F195 1.87, Cl202 2.27, Cl199 2.27, Cl198 2.27, Cl200 2.32"}, "bader_charges_e": {"F195": -0.61, "Nb197": 2.54}, "homo_lumo_gap_eV": {"r²SCAN+rVV10": 3.64, "HSE06-D3(BJ)": 4.54}}]}, "structures": {"about": "Positions in Å of the reacting groups and the atoms that hold them, with the vacuum along +z. The minima and saddles are r²SCAN+rVV10's. The slab is periodic in its plane, so two bonded atoms may be printed a cell apart.", "the path's start": "Al44 0.61 7.31 14.61; F181 3.49 0.85 16.35; F183 1.05 3.36 16.59; Al193 2.31 2.07 16.93; F194 1.07 0.83 16.40; F195 2.35 2.04 18.59; F196 3.59 3.26 16.42; Nb197 3.31 0.72 20.30; Cl198 5.20 1.06 18.95; Cl199 1.13 0.77 21.05; Cl200 4.24 -0.55 21.90; Cl201 2.67 -0.97 18.80; Cl202 3.66 2.81 21.21", "the saddle": "Al44 0.61 7.31 14.61; F181 3.49 0.84 16.38; F183 1.02 3.33 16.58; Al193 2.31 2.11 17.06; F194 1.07 0.84 16.38; F195 2.55 4.01 18.45; F196 3.61 3.22 16.38; Nb197 3.15 3.64 20.26; Cl198 5.14 3.01 19.24; Cl199 0.92 3.89 20.84; Cl200 3.54 2.27 22.04; Cl201 2.22 1.30 19.05; Cl202 3.85 5.65 20.98", "the path's end": "Al44 0.67 7.31 14.78; F181 3.51 0.85 16.38; F183 1.05 3.40 16.55; Al193 2.30 2.08 16.97; F194 1.09 0.81 16.41; F195 1.07 7.13 16.55; F196 3.61 3.27 16.41; Nb197 1.13 7.01 18.62; Cl198 2.84 5.60 18.40; Cl199 -0.95 6.19 18.35; Cl200 1.05 6.90 20.88; Cl201 2.34 2.05 19.05; Cl202 1.49 9.21 18.55", "the deeper bound state": "Al44 0.67 7.34 14.87; F181 3.50 0.80 16.37; F182 3.83 7.52 16.58; F183 1.04 3.31 16.56; Al193 2.29 2.03 16.99; F194 1.07 0.78 16.39; F195 1.17 7.46 16.61; F196 3.61 3.20 16.39; Nb197 2.50 7.66 18.27; Cl198 2.78 9.91 17.86; Cl199 2.55 5.37 18.17; Cl200 4.15 7.66 19.81; Cl201 2.36 1.93 19.05; Cl202 0.70 7.88 19.59"}, "notes_on_the_results": {"doubts": ["The path's start lies 1.19 eV above the adsorbed complex. No path up to it was converged, so a higher saddle may lie there.", "DFT also converged a saddle 0.44 eV lower, on a proposed path that it didn't follow. That may belong to only a part of the step or lead to a poorer product, or the barrier may be that much lower.", "In the adsorbed complex, from which the barrier counts, the gas is bonded to Al31 and F180 and not to the reacting site. In r²SCAN+rVV10 1.19 eV of that value is its move from there to the path's start."]}, "run_times": ["search for a molecule's low forms with the learned potential OrbMol-v2, 2 runs (6 atoms): 14 to 24 s each on 8 vCPUs (AMD EPYC, Intel Xeon).", "search for the step's paths with the learned potential PET-MAD and D3(BJ) (202 atoms): 6,279 s on 16 vCPUs (Intel Xeon).", "r²SCAN+rVV10 relaxation, with the learned potential PET-MAD choosing the steps, 11 runs (196 to 202 atoms): 92 to 323 s each on 16 vCPUs (AMD EPYC, Intel Xeon).", "r²SCAN+rVV10 single point, with a search for lower electronic states, 15 runs (196 to 202 atoms): 96 to 358 s each on 16 vCPUs (AMD EPYC, AMD EPYC 9755, Intel Xeon, Intel Xeon 6975P-C).", "r²SCAN+rVV10 relaxation of a molecule in the DFT code, with the learned potential PET-MAD choosing the steps, 3 runs (6 atoms): 28 to 47 s each on 8 vCPUs (AMD EPYC, Intel Xeon).", "r²SCAN+rVV10 single point of a molecule in the DFT code, with a search for lower electronic states, 6 runs (6 atoms): 33 to 87 s each on 8 vCPUs (AMD EPYC).", "r²SCAN+rVV10 search for saddles and their ends in the DFT code, with the learned potential PET-MAD choosing the steps (202 atoms): 2,310 s on 16 vCPUs (AMD EPYC).", "rev-vdW-DF2 single point of a molecule in the DFT code, with a search for lower electronic states, 4 runs (6 atoms): 44 to 49 s each on 8 vCPUs (AMD EPYC, Intel Xeon).", "RPBE single point of a molecule in the DFT code, with a search for lower electronic states, 4 runs (6 atoms): 21 to 31 s each on 8 vCPUs (AMD EPYC).", "HSE06-D3(BJ) single point of a molecule in the DFT code, with a search for lower electronic states, 2 runs (6 atoms): 22 to 26 s each on 8 vCPUs (AMD EPYC).", "ωB97M-V single point of a molecule in the DFT code, with a search for lower electronic states, 2 runs (6 atoms): 115 to 125 s each on 8 vCPUs (AMD EPYC, Intel Xeon).", "rev-vdW-DF2 single point, with a search for lower electronic states, 4 runs (196 to 202 atoms): 73 to 115 s each on 16 vCPUs (AMD EPYC).", "RPBE single point, with a search for lower electronic states, 4 runs (196 to 202 atoms): 58 to 93 s each on 16 vCPUs (AMD EPYC, Intel Xeon).", "HSE06-D3(BJ) single point, with a search for lower electronic states, 3 runs (196 atoms): 17 to 22 s each on one H200.", "ωB97M-V single point, with a search for lower electronic states, 2 runs (196 to 202 atoms): 44 to 49 s each on one H100.", "rev-vdW-DF2 single points on 4 structures in the DFT code, with a search for lower electronic states (202 atoms): 925 s on 16 vCPUs (Intel Xeon).", "RPBE single points on 4 structures in the DFT code, with a search for lower electronic states (202 atoms): 337 s on 16 vCPUs (Intel Xeon).", "HSE06-D3(BJ) single points on 4 structures in the DFT code, with a search for lower electronic states (202 atoms): 92 s on one H100.", "ωB97M-V single points on 4 structures in the DFT code, with a search for lower electronic states (202 atoms): 198 s on one H100.", "r²SCAN+rVV10 force constants by finite differences in the DFT code, 5 runs (196 to 202 atoms): 571 to 2,924 s each on 16 vCPUs (AMD EPYC, Intel Xeon).", "r²SCAN+rVV10 force constants by finite differences in the DFT code, 2 runs (6 atoms): 137 to 180 s each on 8 vCPUs (AMD EPYC).", "search for bound states with the learned potential PET-MAD and D3(BJ) (202 atoms): 574 s on 16 vCPUs (AMD EPYC).", "HSE06-D3(BJ) single point, with a search for lower electronic states (202 atoms): 23 s on one H100.", "ωB97M-V single point, with a search for lower electronic states, 2 runs (196 atoms): 52 s each on one H200.", "search for low forms with the learned potential PET-MAD and D3(BJ) (196 atoms): 1,807 s on 16 vCPUs (Intel Xeon).", "r²SCAN+rVV10 relaxation of a molecule in the DFT code, with the learned potential OrbMol-v2 choosing the steps, 3 runs (6 atoms): 25 to 32 s each on 16 vCPUs (AMD EPYC).", "HSE06-D3(BJ) single point of a molecule in the DFT code, with a search for lower electronic states, 2 runs (6 atoms): 12 to 18 s each on one H200.", "ωB97M-V single point of a molecule in the DFT code, with a search for lower electronic states, 2 runs (6 atoms): 17 to 22 s each on one H200."]}